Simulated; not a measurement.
{"formula": "NiMnSc2O6", "space_group": "P2_1/c", "property": "magnetic ordering temperature, exchange couplings and magnons", "method": {"name": "r²SCAN+U (U = 2.4 eV on Ni and 1.7 eV on Mn) fit to collinear orders' energies, with a classical Monte Carlo", "program": "The DFT code and UppASD 6.0.2", "known_error": "On oxides and fluorides with a U it was mostly too low, and came within a quarter of the measured ordering temperature for 7 of 9 in our first test but only 1 of 11 in a second, where it gave 0.1 to 2 times the measured one, and it was far too high for a ferromagnetic iodide."}, "notes": ["The couplings are from the energies of collinear orders, with the relaxed crystal held. 24 runs were made, in cells of up to 40 atoms. The k-meshes have 32 to 60 points.", "The Curie–Weiss temperature is much rougher than an ordering temperature, and can have the wrong sign where couplings compete.", "A coupling's neighbours are the number of such pairs that an atom of its first site has, on average.", "With a U the couplings and magnons may still be too strong. Classical spins order too low, which can hide that in the temperature.", "The remaining notes are on the crystal's structure and ground state.", "In our tests on oxides, the gap in r²SCAN with a U missed measured ones by 0.5 eV on average, and was about as often too wide as too narrow.", "r²SCAN+U can choose the wrong magnetic order, or give one to a crystal that really has none."], "values": {"curie_temperature_K": 21, "mean_field_temperature_K": 35, "curie_weiss_temperature_K": 34, "model_keeps_the_order": true, "magnon_bandwidth_meV": 16, "spin_wave_stiffness_meV_Å2": 8.0, "exchange_stiffness_pJ_per_m": 0.16, "mean_spins_with_what_they_induce_μB": {"Ni": 2.0, "Mn": 3.0}, "chief_couplings": [{"pair": "Ni–Mn", "distance_Å": 3.66, "neighbours": 2, "J_meV": 2.36}, {"pair": "Ni–Mn", "distance_Å": 3.66, "neighbours": 2, "J_meV": 1.47}, {"pair": "Ni–Mn", "distance_Å": 3.69, "neighbours": 2, "J_meV": 1.07}, {"pair": "Ni–Mn", "distance_Å": 6.5, "neighbours": 2, "J_meV": -0.13}, {"pair": "Ni–Ni", "distance_Å": 5.0, "neighbours": 2, "J_meV": -0.16}, {"pair": "Ni–Ni", "distance_Å": 5.22, "neighbours": 4, "J_meV": 0.04}, {"pair": "Ni–Ni", "distance_Å": 5.35, "neighbours": 2, "J_meV": 0.31}, {"pair": "Ni–Ni", "distance_Å": 7.32, "neighbours": 2, "J_meV": -1.32}, {"pair": "Ni–Ni", "distance_Å": 7.38, "neighbours": 2, "J_meV": -0.17}, {"pair": "Mn–Mn", "distance_Å": 5.0, "neighbours": 2, "J_meV": 0.37}, {"pair": "Mn–Mn", "distance_Å": 5.17, "neighbours": 4, "J_meV": -0.04}, {"pair": "Mn–Mn", "distance_Å": 5.22, "neighbours": 4, "J_meV": 0.21}, {"pair": "Mn–Mn", "distance_Å": 5.35, "neighbours": 2, "J_meV": -0.16}]}, "structure": {"cell": {"a": 4.997, "b": 5.346, "c": 8.85, "beta": 123.5}, "sites": [["Ni", "2a", 0, 0, 0], ["Mn", "2d", 0.5, 0, 0.5], ["Sc", "4e", 0.2183, 0.0748, 0.7457], ["O", "4e", 0.1305, 0.1825, 0.436], ["O", "4e", 0.2485, 0.7024, 0.424], ["O", "4e", 0.3997, 0.0597, 0.2608]], "relaxed_in": "r²SCAN+U (U = 2.4 eV on Ni and 1.7 eV on Mn)", "starting_structure": "a calculated one from the Materials Project"}, "ground_state": {"method": "r²SCAN+U", "program": "dft", "energy_above_hull_meV_per_atom": 22, "magnetic_order": "ferromagnetic"}, "notes_on_the_results": {"notes": ["They are fitted to E = −Σ J e·e over pairs of unit vectors, so a positive J favours parallel spins. There are 16 couplings, out to 7.4 Å, which take in those of longer bonds. Of the couplings, 3 are too small to tell from none, and taken as none. The fit has no separate term for 4 bonds within that reach. The fit misses the energies by 0.04 meV per spin, where those energies span 9.5 meV per spin.", "All of one atom's couplings add up to: Ni +7.03, Mn +10.6 meV.", "In the model this order is stable against every small turn, so no spiral, canting or other order lies lower.", "The magnons are from linear spin-wave theory without anisotropy. Their stiffness is the geometric mean of three principal values that run from 6.7 to 11 meV Å².", "With the same couplings, quantum spins that all had one S would have mean-field and Curie–Weiss temperatures (S + 1)/S times as large as these classical ones. But the model's moments differ in size, and if the real spins do too, no such factor holds."]}, "run_times": {"this_property": ["r²SCAN+U single point, 22 runs (spin-polarised): from 13 s (20 atoms, 60 k-points) to 2.6 min (40 atoms, 36 k-points) on 16 vCPUs, summing to 23 min.", "r²SCAN+U single point, 2 runs (20 atoms, 60 k-points, spin-polarised): 35 to 39 s each on 4 vCPUs (AMD EPYC).", "UppASD, classical Heisenberg Monte Carlo temperature scan with the model's ground state and spin waves (4 spins and 40 couplings per cell, supercells of some thousands of spins): 26 s on 16 vCPUs (AMD EPYC).", "Together these used 6.4 vCPU-hours."]}}